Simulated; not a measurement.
{"formula": "La2YScP4", "space_group": "P2/m", "property": "Bader charges", "method": {"name": "r²SCAN, with Bader's analysis of the density", "program": "our DFT code", "known_error": "In our tests on over 100 crystals, our DFT code's and VASP's mean charges of an element differed by 0.01 e in the median, and by about 0.3 e at most, in perchlorates, where our DFT code's match a calculation with all the electrons."}, "notes": ["A Bader charge is not an oxidation state: in a salt it's usually smaller, and in an alloy it also counts how the atoms share the space.", "Our own script averages the atoms' charges, and gives any maximum of the density on a bond between two like atoms of a non-metal or metalloid to those atoms.", "Electrons between the atoms, as in an electride, count as an atom's unless the density has a maximum there."], "values": {"mean_charges_e": {"La": 1.69, "Y": 1.86, "Sc": 1.75, "P": -1.75}, "mean_basin_volumes_Å3": {"La": 21.6, "Y": 15.2, "Sc": 11.7, "P": 31.1}}, "structure": {"cell": {"a": 7.088, "b": 4.101, "c": 7.096, "beta": 109.5}, "sites": [["La", "1a", 0, 0, 0], ["La", "1f", 0, 0.5, 0.5], ["Y", "1e", 0.5, 0.5, 0], ["Sc", "1g", 0.5, 0, 0.5], ["P", "2m", 0.2691, 0, 0.7499], ["P", "2n", 0.2734, 0.5, 0.2641]], "relaxed_in": "r²SCAN", "starting_structure": "a calculated one from the Alexandria database"}, "ground_state": {"method": "r²SCAN", "program": "our DFT code", "energy_above_hull_meV_per_atom": 55, "magnetic_order": "none"}, "run_times": {"this_property": ["Our DFT code, r²SCAN single point with Bader charges (8 atoms, 432 k-points): 9 s on 16 vCPUs (AMD EPYC)."]}}